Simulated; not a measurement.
{"formula": "Ce9YO20", "space_group": "P-1", "property": "relaxed structure and formation energy", "method": {"name": "r²SCAN", "program": "dft", "known_error": "On oxides and halides in our tests, it missed measured formation enthalpies by 0.07 eV per atom and volumes by 1% on average. Its competing phases and elements may have used any of our builds. Put on one zero, their energies agreed within 0.13 meV per atom in nine of ten, but about one magnetic run in fifty ended in another state."}, "notes": ["A learned potential took the relaxation's first steps, and DFT finished it. No distortion of lower symmetry was looked for, except any that an order of spins or orbitals brings, so the crystal may be unstable against one.", "The hull is built from a list of measured and predicted phases of these elements, in the same method. Most of those were relaxed by a learned potential and then loosely by DFT, which in a few left the potential's cell as it was.", "In our tests the cohesive energies of 22 transition metals missed by 0.4 eV per atom on average, and a compound carries its elements' errors in proportion.", "The states at the Fermi level are averaged over about 0.1 eV.", "A label such as Ce1 counts that element's sites, in the structure's order.", "The formation energy is relative to fcc Ce, hcp Y (ferromagnetic in r²SCAN, unlike the real metal; the moments lower that metal by about 40 meV per Y atom) and O₂ molecules.", "Our list of phases has no other structure of this formula, so none was compared.", "The relaxed crystal is itself among the listed phases, one from the Materials Project.", "r²SCAN leaves the 4f electron of trivalent Ce at the Fermi level, which can make an insulator a metal. A partly filled 4f shell has several states in r²SCAN, and a calculation can end in one that is up to 0.1 eV per atom above the lowest."], "caution": "Some of these results are doubtful; see the notes after them.", "values": {"formation_energy_eV_per_atom": -3.633, "energy_above_hull_meV_per_atom": 36, "cohesive_energy_eV_per_atom": 6.86, "band_gap_eV": 0.0, "states_at_fermi_level_per_eV_per_atom": 0.53, "unenhanced_sommerfeld_coefficient_mJ_per_K2_per_mol_of_atoms": 1.24, "density_g_per_cm3": 6.92, "volume_Å3_per_atom": 13.36, "magnetic_order": "none", "dimensions_of_bonding": 3, "is_polar": false, "nearest_neighbours_Å": {"Ce–O": 2.33, "Y–O": 2.37}, "neighbours": {"Ce1, Ce2, Ce3, Ce4 and Ce5": "8 O at 2.33 to 2.37 Å [CeO₈ cube]", "Y": "8 O at 2.37 Å [YO₈ cube]", "O1, O2, O6 and O8": "3 Ce at 2.33 to 2.35 Å and 1 Y at 2.37 Å", "O3, O4, O5, O7, O9 and O10": "4 Ce at 2.35 to 2.37 Å"}, "shortest_distances_of_other_pairs_Å": {"Ce–Ce": 3.82, "Ce–Y": 3.82}, "lowest_mixture_of_other_formulas": [{"formula": "CeO2", "space_group": "Fm-3m", "share_of_atoms": 0.9, "formation_energy_eV_per_atom": -3.718, "structure_is_from": "the Materials Project"}, {"formula": "Y2O3", "space_group": "Ia-3", "share_of_atoms": 0.083, "formation_energy_eV_per_atom": -3.871, "structure_is_from": "the Materials Project"}, {"formula": "O2", "space_group": "C2/m", "share_of_atoms": 0.017, "formation_energy_eV_per_atom": -0.028, "structure_is_from": "the Materials Project"}], "energy_above_that_mixture_meV_per_atom": 36}, "structure": {"cell": {"a": 6.654, "b": 7.683, "c": 8.588, "alpha": 102.92, "beta": 97.41, "gamma": 106.78}, "sites": [["Ce", "1a", 0, 0, 0], ["Ce", "2i", 0.1998, 0.4002, 0.3979], ["Ce", "2i", 0.1994, 0.8986, 0.3982], ["Ce", "2i", 0.3972, 0.7985, 0.8007], ["Ce", "2i", 0.4002, 0.3012, 0.8013], ["Y", "1c", 0, 0.5, 0], ["O", "2i", 0.0502, 0.2225, 0.8485], ["O", "2i", 0.0495, 0.7266, 0.849], ["O", "2i", 0.1489, 0.6741, 0.5493], ["O", "2i", 0.1499, 0.175, 0.5485], ["O", "2i", 0.2521, 0.1254, 0.2495], ["O", "2i", 0.2524, 0.6261, 0.2515], ["O", "2i", 0.351, 0.075, 0.9504], ["O", "2i", 0.352, 0.5755, 0.9491], ["O", "2i", 0.4485, 0.0239, 0.6498], ["O", "2i", 0.4487, 0.5251, 0.6494]], "relaxed_in": "r²SCAN", "before_relaxation": {"source": "a calculated one from the Materials Project", "space_group": "P-1", "cell": {"a": 6.65, "b": 7.678, "c": 8.588, "alpha": 102.92, "beta": 97.41, "gamma": 106.76}, "sites": [["Ce", "1a", 0, 0, 0], ["Ce", "2i", 0.1997, 0.4001, 0.3982], ["Ce", "2i", 0.1995, 0.8988, 0.3985], ["Ce", "2i", 0.3982, 0.7991, 0.8008], ["Ce", "2i", 0.4004, 0.3011, 0.8013], ["Y", "1c", 0, 0.5, 0], ["O", "2i", 0.0504, 0.223, 0.8489], ["O", "2i", 0.0501, 0.7266, 0.8489], ["O", "2i", 0.1492, 0.6742, 0.5496], ["O", "2i", 0.1499, 0.1753, 0.5494], ["O", "2i", 0.2511, 0.1253, 0.2497], ["O", "2i", 0.2516, 0.6258, 0.2517], ["O", "2i", 0.3506, 0.075, 0.9505], ["O", "2i", 0.352, 0.5756, 0.9493], ["O", "2i", 0.4494, 0.0244, 0.65], ["O", "2i", 0.4493, 0.5252, 0.6496]]}}, "notes_on_the_results": {"notes": ["Through their 8 O, Ce1 and Ce5 each share edges with 10 Ce and 2 Y. Through their 8 O, Ce2 to Ce4 each share edges with 11 Ce and 1 Y. Through its 8 O, Y shares edges with 12 Ce.", "No lower state came from starting with parallel spins.", "Its Fermi level lies less than 0.1 eV below a gap of about 2.2 eV, with 1 hole between them for every 30 atoms. A functional without exact exchange, or a high symmetry, can spread out a carrier that the real crystal traps."]}, "run_times": {"relaxation_and_ground_state": ["The learned potential PET-MAD, first guess at the structure, which DFT may not use (30 atoms): 20 s on 4 vCPUs (AMD EPYC).", "r²SCAN single point, 6 runs (30 atoms): from 29 s (80 k-points, light settings) to 5.1 min (560 k-points, spin-polarised) on 16 vCPUs (Intel Xeon), summing to 12 min.", "r²SCAN relaxation (30 atoms, 120 k-points, 5 steps): 73 s on 16 vCPUs (Intel Xeon).", "r²SCAN single point with band energies (30 atoms, 120 k-points, bands at 314 k-points): 96 s on 16 vCPUs (Intel Xeon).", "Together these used 3.9 vCPU-hours."]}}